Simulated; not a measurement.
{"formula": "Rb2NbSe3", "space_group": "P-1", "property": "orbital make-up of the electronic states", "method": {"name": "r²SCAN+rVV10, with Löwdin's projections of the states", "program": "our DFT code", "known_error": "In our tests on 61 crystals, our DFT code and VASP agreed within 0.05 eV on a centre and 1 point on a share nine times in ten, but another choice of orbitals often changes a share by 10 to 60% of itself, and typically moves a centre by 0.1 eV, or by 0.3 for an early metal's d and 0.7 for a metal's p."}, "notes": ["Our DFT code projects the states on free atoms' orbitals, made orthogonal by Löwdin's method, and our own script averages over energy, so counts and shares are approximate.", "A shell's centre is the mean energy of the middle 80% of its filled states, over all its element's atoms, and its marks are the means around their 10% and 90% points. Its count includes its share of the bonds, so a formally empty shell has one too.", "Energies are from the valence-band top, and states are counted down to −17 eV. A shell may have gaps between its marks, so its centre is a mean and needn't be a level. Weight in a distant band can pull a mark far out, and the centre too.", "The shares of the highest filled and the lowest empty state are means over any states that are degenerate with them. Those within 0.3 eV can differ, since a flatter band nearby can outweigh that state.", "The rest of the states lies in shells that aren't named, such as most elements' outer s, or in no orbital, as between the atoms. Most metals' empty p shells aren't projected on, so their neighbours' counts and shares take in part of that weight.", "These states are calculated without spin–orbit coupling, which would split Rb 4p and Se 4p.", "The remaining notes are on the crystal's structure and ground state.", "The gap in r²SCAN+rVV10 is typically 20 to 30% too narrow, by our tests."], "structure": {"cell": {"a": 7.255, "b": 7.736, "c": 8.817, "alpha": 73.89, "beta": 68.94, "gamma": 66.37}, "sites": [["Rb", "2i", 0.0859, 0.1925, 0.1408], ["Rb", "2i", 0.3483, 0.5578, 0.3077], ["Nb", "2i", 0.3765, 0.052, 0.6677], ["Se", "2i", 0.1544, 0.3712, 0.7196], ["Se", "2i", 0.2657, 0.9363, 0.488], ["Se", "2i", 0.3933, 0.8196, 0.9124]], "relaxed_in": "r²SCAN+rVV10", "starting_structure": "a calculated one from the Open Quantum Materials Database"}, "values": {"filled_shells": {"Rb 4p": {"electrons_per_atom": 6.0, "centre_eV": -11.26, "lower_mark_eV": -11.4, "upper_mark_eV": -11.1}, "Nb 4d": {"electrons_per_atom": 4.0, "centre_eV": null, "lower_mark_eV": null, "upper_mark_eV": -0.1}, "Se 4p": {"electrons_per_atom": 4.7, "centre_eV": -2.51, "lower_mark_eV": -3.7, "upper_mark_eV": -1.4}}, "shares_within_0.3_eV_of_the_valence_band_top_percent": {"Nb 4d": 75, "Se 4p": 17, "the rest": 8}, "shares_within_0.3_eV_of_the_conduction_band_bottom_percent": {"Nb 4d": 69, "Se 4p": 24, "the rest": 7}, "shares_of_the_highest_filled_state_percent": {"Nb 4d": 75, "Se 4p": 17, "the rest": 8}, "shares_of_the_lowest_empty_state_percent": {"Nb 4d": 68, "Se 4p": 23, "the rest": 9}}, "ground_state": {"method": "r²SCAN+rVV10", "program": "our DFT code", "energy_above_hull_meV_per_atom": 29, "magnetic_order": "none"}, "notes_on_the_results": {"notes": ["Part of Nb 4d lies far down, among the s bands, which pull its lower mark down to −7.0 eV, and can pull its centre too, which comes out at −2.68 eV, so neither is given as a value.", "The highest energy at which Rb 4p holds most of the states is −11.02 eV, and the next band begins 6.70 eV above that."]}, "run_times": {"this_property": ["Our DFT code, r²SCAN+rVV10 single point with density of states (12 atoms, 48 k-points, 504-point k-mesh for the density of states): 48 s on 16 vCPUs (AMD EPYC)."]}}